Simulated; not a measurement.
{"subject": "A step of wet etching: the Si–N bond of SiH₃–NHSiH₃, attacked in water by water, helped by H₃PO₄, with 3 further water molecules", "context": "The cluster is a free molecule that stands for one site of hydrogen-rich nitride or polysilazane, with no lattice to hold it. The etchant is met in hot phosphoric acid. Clusters and etchants are crossed systematically, so this needn't be a workable etch, and one step's rate isn't a film's etch rate.", "cluster_smiles": "[SiH3][NH:2][SiH3:1]", "etchant_smiles": "[OH2:3].OP(O)(O)=O", "numbered_atoms": "1 is the centre, 2 leaves it, and 3 or an atom like it attacks. Protons on N, O, S and halogens are free to move, so the names are of the starting forms.", "total_charge": 0, "method": {"search": "A learned potential (OrbMol-v2), with a correction for the solvent that we fitted to DFT, searched at random for the complexes, intermediates and saddles, with protons passing directly or by way of the other molecules. It kept only paths on which the named etchant breaks the named bond, though a water may bind the centre too, and which leave the cluster's other bonds whole. So an attack by another of the molecules, on another bond or on a capping group may be faster. Most of that search ran on a quicker network that we taught to copy the potential, which then refined the lowest. All structures are closed shells, so no path by way of radicals, or of the solid's own electrons and holes, was searched.", "structures_and_vibrations": "B3LYP-D4 in PySCF, in a C-PCM continuum of water with SMD's radii (but at least 2 Å for metals), then converged the lowest candidates, followed each saddle downhill to both its ends by relaxations in short steps, and gave the vibrations, by differences of its forces. Its basis is def2-SVP on H to F, and def2-TZVP on heavier atoms without the main groups' f functions, with diffuse functions on N, chalcogens and halogens. Every structure, vibration and energy here is from DFT or beyond. ", "energies": "Final energies are single points by PySCF, in the def2-TZVPD basis with density fitting, in SMD's continuum of water at 25 °C, with SMD18's radii for Br and I and at least 2 Å for each metal. Elements past Kr have def2's scalar-relativistic core potentials, and there is no other relativity, no spin–orbit coupling and no counterpoise correction. The second continuum is C-PCM, with 1.2 times the van der Waals radii (1.32 Å for H, and at least 2.4 Å for metals) and no surface tensions. The values in a vacuum are on the same structures. There most ions with two or more negative charges don't bind their last electrons, which only the basis holds in. CCSD(T) is a composite estimate of its basis limit in a vacuum, with ωB97M-V's solvation energy added: Hartree–Fock in quadruple zeta, MP2's correlation extrapolated from triple and quadruple zeta (both by PySCF), and Psi4's DLPNO-CCSD(T) less its local MP2 in triple zeta, with its normal cut-offs, but for a tight one on pairs and looser ones on triples. The bases are jun-cc-pV(n+d)Z for H, B to F and Al to Cl, cc-pwCVnZ for the d block, and aug-cc-pwCVnZ less its highest diffuse shell for the heavier p block, with core potentials from Cu on. The d block's outer cores and the heavier p block's d shells are correlated, and other cores are frozen. On 14 small reactions of ours, the local approximation was 0.014 eV (0.6% of their mean size) from canonical CCSD(T) on average, and at most 0.04 eV (3%), and bound every complex a little too weakly.", "charges_and_bond_orders": "Charges, Wiberg's bond orders (both in intrinsic atomic orbitals) and frontier levels are ωB97M-V's in SMD. Atoms are numbered by their lines in that point's own structure, and angles are in degrees.", "free_energies": "A free energy adds to each method's energy the zero-point and thermal terms of a rigid rotor and harmonic oscillator, with Grimme's free-rotor entropy for soft modes, at 1 mol/L. Each state is the lowest arrangement that was found for it, with no symmetry number or entropy of conformers, so values are for one bond. Changes of conformer and of hydrogen bonds, the moves of protons away from an intermediate's centre or within the reactants' and products' complexes, and a metal's uptake of water are all taken to be fast.", "barriers_and_rates": "The barrier is the largest rise in free energy along the path, from the separate reactants, their complex, or any intermediate that is reached before that rise's top. B3LYP-D4, with estimated thermal terms, judges which minima off the path are so reached. But where such a minimum seemed deep enough to raise the barrier, and its way in lay within about 30 kJ/mol of that top, ωB97M-V at 25 °C settles it for all methods. Every method's barrier is along the path that is lowest by ωB97M-V, which needn't be its own lowest. Rates are Eyring's, with no tunnelling or recrossing. The continuum is that of pure water at 25 °C at every temperature, which is a rough stand-in for a hot or concentrated bath, and its own entropy is counted in the energy. Bringing molecules together costs a gas's entropy here, so a barrier from the separate reactants probably grows too fast with temperature, by roughly 15 kJ/mol in 100 K, and these rates give no reliable activation energy."}, "known_errors": "These calculations missed their check against measurements, in every method. On 31 measured rates of molecules in water, ωB97M-V's barriers are 13 kJ/mol (17%) off on average, which is over a hundredfold in rate. It orders 49 of 53 clearly different pairs of molecules' rates rightly, but its differences are about as far off as the measured ones are large. Against 19 etch rates of Si, Ge and their compounds, each taken as one site's barrier, it's 27 kJ/mol (30%) off, and orders only 16 of 21 clear pairs rightly, so it doesn't predict selectivities. Its 22 activation energies are 30 kJ/mol (51%) too low on average. No molecule tested an oxidation, fluoride's attack on Si, or any bond of Si or Ge but Si–O, and nothing tested HfO₂, ZrO₂, a low-k film or any III–V compound but AlN. For Si–N bonds, ωB97M-V's barriers are 38 kJ/mol (40%) too low on average against six etch rates of silicon nitride, and they wrongly make it faster than silica in dilute HF. Water's own path also runs in such a bath, so a barrier above water's doesn't mean that this etchant slows the step. In our own tests, three new searches in place of the one, with an earlier and less thorough way of following them up, moved 102 barriers by 4 kJ/mol (6%) on average, 13 of them by over 10, and by at most 26. Converging and vibrating the structures again in a triple-zeta basis on every atom moved 21 smaller cases' barriers by 1.2 kJ/mol (1.4%) on average, and by at most 4. The forces leave out the grid's response. Adding it, on a finer grid, moved 34 structures' free energies by 0.3 kJ/mol on average (0.4% of a typical barrier), and by at most 3.", "separate_reactants": {"about": "The zero of every level is the cluster alone at 1 mol/L, and the etchant together with its waters at 1 mol/L, each in the continuum.", "cluster": {"centre": "Si3", "centre's_charge": 0.95, "centre's_neighbours": [{"atoms": "Si3–N2", "group": "NH(Si), which leaves", "length_ang": 1.728, "bond_order": 0.82, "charge": -1.19, "hydrogen_bonds_accepted": 0}, {"atoms": "Si3–H8", "group": "H", "length_ang": 1.487, "bond_order": 0.91, "charge": -0.18, "angle_from_the_leaving_atom": 112}, {"atoms": "Si3–H9", "group": "H", "length_ang": 1.482, "bond_order": 0.94, "charge": -0.16, "angle_from_the_leaving_atom": 108}, {"atoms": "Si3–H10", "group": "H", "length_ang": 1.488, "bond_order": 0.91, "charge": -0.18, "angle_from_the_leaving_atom": 112}], "highest_filled_eV": -9.619, "lowest_empty_eV": 1.093}, "etchant_with_its_waters": {"molecules": "H₃PO₄ + 4 H₂O", "highest_filled_eV": -11.133}}, "mechanism": "associative: the centre takes a new group, and the bond breaks afterwards", "lowest_path_found": [{"point": "the reactants' complex", "molecules": "H₂PO₄⁻ + Si₂H₈N⁺ + 4 H₂O", "free_energy_at_25_C_kJ_per_mol": {"ωB97M-V": 37.1, "PBE0-D3(BJ)": 28.2, "r²SCAN-D4": 31.4, "LC-ωPBE-D3(BJ)": 31.0, "ωB97M-V in C-PCM": 40.9}, "energy_without_thermal_terms_by_ωB97M-V_kJ_per_mol": -18.8, "centre": "Si3", "centre's_charge": 0.92, "centre's_neighbours": [{"atoms": "Si3–N2", "group": "NH₂(Si), which leaves", "length_ang": 1.818, "bond_order": 0.68, "charge": -0.98, "hydrogen_bonds_accepted": 0}, {"atoms": "Si3–H17", "group": "H", "length_ang": 1.474, "bond_order": 0.95, "charge": -0.13, "angle_from_the_leaving_atom": 106}, {"atoms": "Si3–H18", "group": "H", "length_ang": 1.473, "bond_order": 0.96, "charge": -0.12, "angle_from_the_leaving_atom": 107}, {"atoms": "Si3–H19", "group": "H", "length_ang": 1.477, "bond_order": 0.95, "charge": -0.13, "angle_from_the_leaving_atom": 107}]}, {"point": "saddle 1", "what": "Between the two ends of its descents, Si3–O4 forms.", "unstable_mode_per_cm": "50i", "that_mode_mostly_changes": ["Si3–O4"], "free_energy_at_25_C_kJ_per_mol": {"ωB97M-V": 50.3, "PBE0-D3(BJ)": 51.7, "r²SCAN-D4": 51.0, "LC-ωPBE-D3(BJ)": 48.9, "ωB97M-V in C-PCM": 56.0}, "energy_without_thermal_terms_by_ωB97M-V_kJ_per_mol": -15.8, "centre": "Si3", "centre's_charge": 0.91, "centre's_neighbours": [{"atoms": "Si3–N2", "group": "NH₂(Si), which leaves", "length_ang": 1.863, "bond_order": 0.61, "charge": -0.95, "hydrogen_bonds_accepted": 0}, {"atoms": "Si3–O4", "group": "OH₂", "length_ang": 2.783, "bond_order": 0.09, "charge": -0.76, "hydrogen_bonds_accepted": 1, "angle_from_the_leaving_atom": 161}, {"atoms": "Si3–H17", "group": "H", "length_ang": 1.475, "bond_order": 0.94, "charge": -0.13, "angle_from_the_leaving_atom": 105}, {"atoms": "Si3–H18", "group": "H", "length_ang": 1.467, "bond_order": 0.94, "charge": -0.14, "angle_from_the_leaving_atom": 103}, {"atoms": "Si3–H19", "group": "H", "length_ang": 1.46, "bond_order": 0.95, "charge": -0.13, "angle_from_the_leaving_atom": 101}]}, {"point": "intermediate 1", "what": "an adduct", "molecules": "H₂PO₄⁻ + Si₂H₁₀NO⁺ + 3 H₂O", "free_energy_at_25_C_kJ_per_mol": {"ωB97M-V": 27.9, "PBE0-D3(BJ)": 26.3, "r²SCAN-D4": 26.9, "LC-ωPBE-D3(BJ)": 23.7, "ωB97M-V in C-PCM": 38.3}, "energy_without_thermal_terms_by_ωB97M-V_kJ_per_mol": -38.2, "centre": "Si3", "centre's_charge": 0.94, "centre's_neighbours": [{"atoms": "Si3–N2", "group": "NH₂(Si), which leaves", "length_ang": 2.084, "bond_order": 0.39, "charge": -0.94, "hydrogen_bonds_accepted": 0}, {"atoms": "Si3–O11", "group": "OH₂", "length_ang": 1.877, "bond_order": 0.43, "charge": -0.73, "hydrogen_bonds_accepted": 0, "angle_from_the_leaving_atom": 178}, {"atoms": "Si3–H17", "group": "H", "length_ang": 1.474, "bond_order": 0.92, "charge": -0.17, "angle_from_the_leaving_atom": 88}, {"atoms": "Si3–H18", "group": "H", "length_ang": 1.475, "bond_order": 0.91, "charge": -0.18, "angle_from_the_leaving_atom": 88}, {"atoms": "Si3–H19", "group": "H", "length_ang": 1.475, "bond_order": 0.92, "charge": -0.16, "angle_from_the_leaving_atom": 89}]}, {"point": "saddle 2", "what": "Between the two ends of its descents, Si3–N2 breaks and H27 moves from O11 to O5.", "unstable_mode_per_cm": "644i", "that_mode_mostly_changes": ["O11–H27", "O5–H27"], "free_energy_at_25_C_kJ_per_mol": {"ωB97M-V": 20.4, "PBE0-D3(BJ)": 16.8, "r²SCAN-D4": 15.1, "LC-ωPBE-D3(BJ)": 16.0, "ωB97M-V in C-PCM": 25.2}, "energy_without_thermal_terms_by_ωB97M-V_kJ_per_mol": -35.4, "note": "By ωB97M-V, with the thermal terms, it lies under a neighbouring minimum, and so is no barrier from that side.", "centre": "Si3", "centre's_charge": 0.95, "centre's_neighbours": [{"atoms": "Si3–N2", "group": "NH₂(Si), which leaves", "length_ang": 2.2, "bond_order": 0.33, "charge": -0.95, "hydrogen_bonds_accepted": 0}, {"atoms": "Si3–O11", "group": "OH₂", "length_ang": 1.796, "bond_order": 0.51, "charge": -0.8, "hydrogen_bonds_accepted": 0, "angle_from_the_leaving_atom": 177}, {"atoms": "Si3–H17", "group": "H", "length_ang": 1.475, "bond_order": 0.92, "charge": -0.18, "angle_from_the_leaving_atom": 84}, {"atoms": "Si3–H18", "group": "H", "length_ang": 1.477, "bond_order": 0.91, "charge": -0.19, "angle_from_the_leaving_atom": 84}, {"atoms": "Si3–H19", "group": "H", "length_ang": 1.477, "bond_order": 0.92, "charge": -0.17, "angle_from_the_leaving_atom": 84}], "other_changing_bonds": [{"atoms": "O5–H27", "length_ang": 1.205, "bond_order": 0.42}, {"atoms": "O11–H27", "length_ang": 1.203, "bond_order": 0.42}]}, {"point": "the products' complex", "molecules": "H₂PO₄⁻ + SiH₆N⁺ + SiH₄O + 3 H₂O", "free_energy_at_25_C_kJ_per_mol": {"ωB97M-V": -14.9, "PBE0-D3(BJ)": -21.0, "r²SCAN-D4": -23.1, "LC-ωPBE-D3(BJ)": -17.7, "ωB97M-V in C-PCM": -13.8}, "energy_without_thermal_terms_by_ωB97M-V_kJ_per_mol": -77.4, "centre": "Si3", "centre's_charge": 1.03, "centre's_neighbours": [{"atoms": "Si3–N2", "group": "NH₃(Si), which leaves", "length_ang": 5.132, "bond_order": 0, "charge": -0.8, "hydrogen_bonds_accepted": 0}, {"atoms": "Si3–O10", "group": "OH", "length_ang": 1.652, "bond_order": 0.76, "charge": -0.91, "hydrogen_bonds_accepted": 1}, {"atoms": "Si3–H17", "group": "H", "length_ang": 1.486, "bond_order": 0.91, "charge": -0.18}, {"atoms": "Si3–H18", "group": "H", "length_ang": 1.481, "bond_order": 0.93, "charge": -0.17}, {"atoms": "Si3–H19", "group": "H", "length_ang": 1.485, "bond_order": 0.9, "charge": -0.19}]}], "barrier": {"at_25_C_kJ_per_mol": {"ωB97M-V": 50.3, "PBE0-D3(BJ)": 51.7, "r²SCAN-D4": 51.0, "LC-ωPBE-D3(BJ)": 48.9, "ωB97M-V in C-PCM": 56.0}, "range_over_the_methods_kJ_per_mol": 7.1, "that_range_as_percent_of_ωB97M-V's_barrier": 14, "by_ωB97M-V_it_runs": "from the separate reactants to saddle 1", "its_parts_by_ωB97M-V_kJ_per_mol": {"energy_in_a_vacuum": -23.6, "the_continuum": 7.9, "zero_point_energy": 13.0, "thermal_enthalpy": -0.7, "minus_T_times_entropy": 53.7}, "the_same_rise_by_the_structures'_B3LYP-D4_kJ_per_mol": 50.9}, "rates": [{"celsius": 25, "barrier_by_ωB97M-V_kJ_per_mol": 50.3, "log10_of_the_rate_per_second_with_1_mol_per_L_of_etchant": {"ωB97M-V": 4.0, "PBE0-D3(BJ)": 3.7, "r²SCAN-D4": 3.9, "LC-ωPBE-D3(BJ)": 4.2, "ωB97M-V in C-PCM": 3.0}, "log10_of_the_dilute_rate_constant_from_the_separate_reactants_by_ωB97M-V_L_per_mol_s": 4.0}, {"celsius": 80, "barrier_by_ωB97M-V_kJ_per_mol": 60.4, "log10_of_the_rate_per_second_with_1_mol_per_L_of_etchant": {"ωB97M-V": 3.9, "PBE0-D3(BJ)": 3.7, "r²SCAN-D4": 3.8, "LC-ωPBE-D3(BJ)": 4.1, "ωB97M-V in C-PCM": 3.1}}, {"celsius": 160, "barrier_by_ωB97M-V_kJ_per_mol": 74.9, "log10_of_the_rate_per_second_with_1_mol_per_L_of_etchant": {"ωB97M-V": 3.9, "PBE0-D3(BJ)": 3.7, "r²SCAN-D4": 3.8, "LC-ωPBE-D3(BJ)": 4.1, "ωB97M-V in C-PCM": 3.2}}], "net_reaction": {"about": "That bond's reaction with the neutral reagent, between separate molecules in the continuum with no explicit water, each at 1 mol/L but for water, which is pure. Against eight measured equilibria, ωB97M-V's net reactions are 28 kJ/mol (109%) too favourable for the four in which HF replaces a borate's OH, and 6 (47%) off on average for the rest.", "smiles": "O + [SiH3]N[SiH3] >> N[SiH3] + O[SiH3]", "free_energy_at_25_C_kJ_per_mol": {"ωB97M-V": -29.9, "PBE0-D3(BJ)": -26.4, "r²SCAN-D4": -31.8, "LC-ωPBE-D3(BJ)": -26.0, "CCSD(T)": -27.7, "ωB97M-V in C-PCM": -34.2}, "energy_without_thermal_terms_by_ωB97M-V_kJ_per_mol": -19.2}, "other_saddles_or_held_points": {"about": "These are the structures' own B3LYP-D4 energies, with no thermal terms, above the reactants' complex. None is on the paths above.", "list": [{"between": ["intermediate 1", "an adduct"], "is_a_saddle": true, "energy_kJ_per_mol": 13.6, "changing_bonds_ang": ["O–H 1.20", "O–H 1.22"]}, {"between": ["the products' complex", "an adduct"], "is_a_saddle": false, "energy_kJ_per_mol": 16.9, "changing_bonds_ang": ["N–Si 3.42"]}, {"between": ["the reactants' complex", "an adduct"], "is_a_saddle": true, "energy_kJ_per_mol": 30.9, "changing_bonds_ang": ["Si–O 2.99"]}, {"between": ["the reactants' complex", "the products' complex"], "is_a_saddle": true, "energy_kJ_per_mol": 39.9, "changing_bonds_ang": ["N–Si 1.96", "Si–O 1.88", "O–H 1.03", "O–H 1.52"]}]}, "starts_in_the_search": 10519, "series": ["Si–NHSiH₃, with NH₂ or H on the centre, in which what changes is the number of H groups on the centre", "SiH₃–NHSiH₃ with each etchant"], "structures_ang": {"the separate cluster": ["Si 0.939 0.065 -1.258", "N -0.004 0.612 0.083", "Si -0.938 -0.284 1.228", "H 2.367 0.458 -1.127", "H 0.448 0.623 -2.547", "H 0.842 -1.413 -1.302", "H -0.006 1.626 0.224", "H -2.368 0.123 1.211", "H -0.835 -1.718 0.870", "H -0.444 -0.092 2.618"], "the reactants' complex": ["Si 3.206 0.945 -1.145", "N 2.034 0.420 0.138", "Si 2.166 -1.245 0.856", "O -1.567 -2.358 0.746", "O -2.861 1.535 -0.066", "P -1.392 1.289 0.496", "O -1.514 0.149 1.606", "O -0.950 2.542 1.190", "O -0.505 0.780 -0.632", "O 1.642 2.434 2.004", "O -1.277 -1.482 -1.822", "O -3.780 -0.377 -1.650", "H 2.697 2.223 -1.677", "H 4.520 1.089 -0.489", "H 3.214 -0.125 -2.163", "H 2.032 1.142 0.917", "H 1.662 -2.176 -0.170", "H 1.344 -1.243 2.079", "H 3.597 -1.470 1.144", "H -1.458 -2.238 -0.227", "H -2.444 -2.758 0.857", "H -3.224 0.800 -0.651", "H -1.559 -0.796 1.265", "H 1.032 0.532 -0.242", "H 1.659 2.150 2.930", "H 0.678 2.520 1.775", "H -0.887 -0.633 -1.478", "H -0.733 -1.764 -2.572", "H -2.961 -0.896 -1.834", "H -4.370 -0.989 -1.183"], "saddle 1": ["Si 0.727 2.782 -2.739", "N 0.270 2.636 -0.982", "Si -1.218 1.605 -0.540", "O -2.759 -0.525 0.374", "O 3.371 -0.843 0.272", "P 1.916 -0.184 0.502", "O 2.152 1.300 0.479", "O 1.282 -0.799 1.723", "O 1.080 -0.552 -0.799", "O -1.302 -0.650 2.692", "O 0.390 -3.385 1.616", "O -0.830 -2.308 -0.623", "H -0.481 3.255 -3.443", "H 1.834 3.754 -2.812", "H 1.128 1.431 -3.166", "H 0.168 3.575 -0.568", "H -2.343 2.558 -0.505", "H -1.316 0.662 -1.660", "H -0.831 1.108 0.777", "H -3.705 -0.713 0.466", "H -2.376 -0.582 1.285", "H 3.381 -1.810 0.365", "H 1.104 -3.997 1.385", "H 0.359 -1.263 -0.712", "H -0.382 -0.660 2.331", "H -1.387 -1.485 3.175", "H 0.823 -2.499 1.700", "H 1.078 2.189 -0.442", "H -0.529 -2.820 0.164", "H -1.602 -1.780 -0.315"], "intermediate 1": ["Si 0.979 -0.758 -3.845", "N 1.789 -1.803 -2.631", "Si 1.531 -1.233 -0.643", "O -0.666 -1.879 2.437", "O 0.881 1.804 1.310", "P 0.120 2.554 0.230", "O -0.817 1.507 -0.545", "O -0.879 3.580 0.946", "O 0.900 3.311 -0.790", "O -2.245 0.011 1.184", "O 1.334 -0.651 1.131", "O -2.430 2.308 2.698", "H 1.510 0.607 -3.648", "H 1.274 -1.250 -5.208", "H -0.468 -0.824 -3.558", "H 1.464 -2.775 -2.709", "H 2.176 0.047 -0.985", "H 0.083 -1.438 -0.835", "H 2.349 -2.394 -0.244", "H -0.794 -2.813 2.203", "H -0.664 -1.853 3.408", "H 2.802 -1.846 -2.803", "H -1.338 0.908 0.058", "H -1.445 3.155 1.657", "H -3.066 -0.388 0.857", "H -1.745 -0.715 1.626", "H 1.137 0.374 1.223", "H 0.650 -1.134 1.671", "H -2.423 1.428 2.250", "H -1.998 2.160 3.554"], "saddle 2": ["Si 1.081 -0.825 -3.932", "N 1.864 -1.841 -2.699", "Si 1.528 -1.203 -0.620", "O -0.707 -1.879 2.422", "O 0.849 1.745 1.331", "P 0.068 2.526 0.258", "O -0.906 1.496 -0.469", "O -0.847 3.570 1.031", "O 0.862 3.246 -0.771", "O -2.306 0.044 1.277", "O 1.282 -0.608 1.057", "O -2.407 2.356 2.778", "H 1.674 0.524 -3.816", "H 1.301 -1.367 -5.293", "H -0.363 -0.801 -3.619", "H 1.547 -2.817 -2.745", "H 2.112 0.075 -1.068", "H 0.114 -1.522 -0.908", "H 2.423 -2.328 -0.280", "H -0.859 -2.804 2.171", "H -0.674 -1.879 3.393", "H 2.882 -1.875 -2.825", "H -1.435 0.913 0.150", "H -1.426 3.158 1.746", "H -3.140 -0.343 0.972", "H -1.794 -0.694 1.688", "H 1.060 0.566 1.191", "H 0.626 -1.109 1.603", "H -2.431 1.469 2.345", "H -1.979 2.210 3.636"], "the products' complex": ["Si -2.900 -0.344 -0.675", "N -1.621 0.952 -0.640", "Si -0.458 -2.794 2.668", "O 1.901 2.080 0.630", "O 2.636 -0.085 -0.611", "P 1.492 -0.776 -1.468", "O 0.788 -1.847 -0.683", "O 0.610 0.277 -2.100", "O 2.326 -1.557 -2.597", "O 0.202 -1.534 1.828", "O 0.992 2.956 -1.833", "O -0.364 1.098 1.868", "H -3.246 -0.538 -2.096", "H -2.286 -1.536 -0.070", "H -4.034 0.173 0.114", "H -1.962 1.860 -0.982", "H 0.501 -3.924 2.779", "H -0.780 -2.279 4.019", "H -1.696 -3.291 2.015", "H 1.096 1.826 1.139", "H 1.565 2.558 -0.165", "H 0.915 1.993 -2.047", "H -0.781 0.696 -1.234", "H 0.439 -1.660 0.853", "H -1.245 1.107 0.328", "H -0.179 0.129 1.977", "H 2.352 0.748 -0.098", "H 1.709 3.287 -2.395", "H -0.770 1.397 2.695", "H 2.796 -0.975 -3.218"]}, "run_times": ["search by a learned potential (OrbMol-v2) plus a model of solvation (30 atoms): 1,371 s on 32 vCPUs (AMD EPYC).", "convergence of saddles, with the descents to their ends, by B3LYP-D4 in C-PCM water, in PySCF, 7 runs (30 atoms): 523 to 1,163 s each on 16 vCPUs (AMD EPYC, Intel Xeon).", "relaxation of the lowest candidates by B3LYP-D4 in C-PCM water, in PySCF, 3 runs (30 atoms): 351 to 829 s each on 16 vCPUs (AMD EPYC, Intel Xeon).", "vibrations by B3LYP-D4 in C-PCM water, in PySCF, 5 runs (30 atoms): 475 to 890 s each on 32 vCPUs (AMD EPYC, Intel Xeon).", "search by a learned potential (OrbMol-v2) plus a model of solvation, 4 runs (3 to 10 atoms): 10 to 133 s each on 4 vCPUs (AMD EPYC).", "relaxation of the lowest candidates by B3LYP-D4 in C-PCM water, in PySCF, 4 runs (3 to 10 atoms): 17 to 53 s each on 4 vCPUs (AMD EPYC).", "vibrations by B3LYP-D4 in C-PCM water, in PySCF, 4 runs (3 to 10 atoms): 7 to 86 s each on 4 vCPUs (AMD EPYC).", "search by a learned potential (OrbMol-v2) plus a model of solvation (20 atoms): 636 s on 16 vCPUs (Intel Xeon).", "relaxation of the lowest candidates by B3LYP-D4 in C-PCM water, in PySCF (20 atoms): 182 s on 8 vCPUs (AMD EPYC).", "vibrations by B3LYP-D4 in C-PCM water, in PySCF (20 atoms): 343 s on 16 vCPUs (AMD EPYC).", "def2-TZVPD single points in PySCF, in four functionals in SMD water, and in ωB97M-V also in C-PCM and a vacuum, 5 runs (30 atoms): 578 to 719 s each on 8 vCPUs (AMD EPYC, Intel Xeon).", "def2-TZVPD single points in PySCF, in four functionals in SMD water, and in ωB97M-V also in C-PCM and a vacuum, 5 runs (3 to 20 atoms): 18 to 464 s each on 4 vCPUs (AMD EPYC, Intel Xeon)."]}